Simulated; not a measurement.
{"formula": "TiS3", "space_group": "P2_1/m", "property": "point defect", "of": {"defect": "Br on S's site", "site": ["S", "2e", 0.7381, 0.25, 0.4498]}, "method": {"name": "r²SCAN+rVV10 supercell at one k-point, searched from several starting structures in PBEsol, corrected for its size, and set against HSE06's band edges", "program": "VASP 6.6.1, with our DFT code for the band edges and the permittivity, and pydefect 0.10.1 for the correction", "known_error": "Twenty donors' levels were 0.15 eV from measured ones on average, but the seven deeper than 0.1 eV were 0.4 off and the worst 1.4; formation energies were 0.5 eV off for Schottky and Frenkel pairs, nearly all in halides, and a like calculation of neutral oxygen vacancies was 0.8 eV off."}, "notes": ["Br₂ is taken as no richer than at 1000 K and 1 bar, and all else is at 0 K.", "A DX centre isn't ruled out, since the search has missed that deep state of charge −1 in other such donors. Only the nearest neighbours are listed, so longer bonds may be left out."], "caution": "Some of these results are doubtful; see the notes after them.", "values": {"host_band_gap_eV": 1.09, "stable_charges": [1, 0], "further_charges_may_be_stable": true, "transition_levels": [{"charges": "+1/0", "above_valence_band_eV": 1.0, "below_conduction_band_eV": 0.08, "kind": "shallow donor"}], "formation_energy_with_fermi_level_at_valence_band_top_eV": {"+1": 0.75, "0": 1.75}, "formation_energy_with_fermi_level_in_mid_gap_eV": 1.29, "growth_for_these_energies": {"favours_the_defect": "most", "chemical_potentials_from_elements_at_0_K_eV": {"Br": -1.08, "S": -0.1}, "in_equilibrium_with": ["Br₂ gas at 1000 K and 1 bar", "solid TiS₂ from the Materials Project"]}}, "structure": {"cell": {"a": 4.996, "b": 3.403, "c": 8.818, "beta": 97.44}, "sites": [["Ti", "2e", 0.2155, 0.25, 0.3476], ["S", "2e", 0.0293, 0.25, 0.822], ["S", "2e", 0.6227, 0.25, 0.8254], ["S", "2e", 0.7381, 0.25, 0.4498]], "relaxed_in": "r²SCAN+rVV10", "starting_structure": "a measured one from the Crystallography Open Database"}, "ground_state": {"method": "r²SCAN+rVV10", "program": "our DFT code", "energy_above_hull_meV_per_atom": 0, "magnetic_order": "none"}, "notes_on_the_results": {"notes": ["Charges from +1 to −1 were calculated, in a supercell of 48 atoms whose images lie 9.6 Å apart. There, at one mean-value k-point, away from Γ, VASP relaxed ten defect structures with PBEsol, and then, with r²SCAN+rVV10, the best at each charge that the defect held. A relaxation stops, often at its first step in the second functional, once it is predicted to gain under 4 meV more in the first or 8 meV in the second, and that gain is counted. One that runs out of steps may have up to 50 meV left. The size correction (after Kumagai and Oba) uses a static permittivity of 7 to 21 by axis, from our DFT code's perturbation theory with r²SCAN. That functional gives this crystal a direct gap of only 0.52 eV, so the permittivity is a rough one, from a coarse k-mesh that avoids the points of high symmetry. Of three sites it is on the one that is lowest at a charge of +1, by 0.67 and 0.72 eV in PBEsol. Its other charges were started only there, and on another site its levels may differ.", "Aligned by the mean electrostatic potential, HSE06's valence-band top lies 0.25 eV below r²SCAN+rVV10's, and its conduction-band bottom 0.35 eV above r²SCAN+rVV10's, whose gap is 0.48 eV with the supercell's settings. Unless it is said below, a deep level stays put while those edges move, so its depth changes by that edge's shift.", "The level (+1/0) is shallow: no deeper state of its electron was found by a search that began in PBEsol, and a hydrogen-like model with a calculated band mass of 0.86 free-electron masses binds it by roughly 0.085 eV.", "At a charge of +1, it has 4 Ti at 2.61 to 2.74 Å and 3 S at 3.18 Å, where S had 4 Ti at 2.46 to 2.66 Å and 3 S at 3.15 Å.", "The remaining notes are on the crystal's structure and ground state.", "Learned potentials relaxed some other structures of this formula and put them higher, and DFT didn't calculate them, so one may still be lower.", "In r²SCAN+rVV10, a gap as narrow as this crystal's is often half the real one, or less."]}, "run_times": {"this_property": ["Our DFT code, r²SCAN single point, 2 runs (8 atoms): 4 s (72 k-points) and 7 s (288 k-points) on 4 vCPUs.", "Our DFT code, r²SCAN single point with band energies, 4 runs (8 atoms, 150 k-points): from 5 s (bands at 4 k-points) to 11 s (bands at 244 k-points) on 4 vCPUs, summing to 31 s.", "Our DFT code, HSE06 single point with band energies (8 atoms, 120 k-points, bands at 2 k-points): 48 s on 16 vCPUs (AMD EPYC).", "Our DFT code, r²SCAN DFPT permittivity and Born charges with their ground state (8 atoms, 70 k-points): 3.3 min on 4 vCPUs (Intel Xeon 6975P-C).", "Our DFT code, r²SCAN DFPT Γ-point phonons with their ground state (8 atoms, 70 k-points): 9.9 min on 4 vCPUs (Intel Xeon 6975P-C).", "pydefect, finite-size charge corrections, 9 runs: 2 to 3 s each on 4 vCPUs (AMD EPYC), summing to 19 s.", "Its runs, timed or not, include those on the perfect crystal, and any on an element, but not those behind its hull of competing phases."]}}